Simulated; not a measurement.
{"formula": "CuPdP2O7", "space_group": "C2/c", "property": "vacancy", "of": {"defect": "Cu vacancy", "charge": 0}, "method": {"name": "r²SCAN supercell, relaxed in a fixed cell", "program": "dft", "known_error": "In 25 pure metals the vacancy's energy was 0.3 eV from the measured one on average and up to 1.1 eV off, and five vacancies other than O's in compounds with a gap were 0.2 to 1.1 eV too low; no alloy or metallic compound was checked, and of magnetic compounds only two oxides, whose O vacancies were 0.3 and 0.9 eV too high."}, "notes": ["It is in a ferromagnetic supercell of 132 atoms that repeats every 12.3 Å.", "In the compound the chemical potential of Cu is at most its element's, and wherever it is lower, the vacancy costs less by as much.", "Only the neutral defect was calculated, though in a crystal with a gap a charged one may cost less.", "The remaining notes are on the crystal's structure and ground state.", "r²SCAN can choose the wrong magnetic order, or give one to a crystal that really has none."], "caution": "Some of these results are doubtful; see the notes after them.", "structure": {"cell": {"a": 12.946, "b": 5.159, "c": 8.129, "beta": 99.37}, "sites": [["Cu", "4c", 0.25, 0.25, 0], ["Pd", "4a", 0, 0, 0], ["P", "8f", 0.1116, 0.3724, 0.2659], ["O", "4e", 0, 0.5142, 0.25], ["O", "8f", 0.1128, 0.265, 0.0869], ["O", "8f", 0.1155, 0.161, 0.3966], ["O", "8f", 0.1943, 0.4232, 0.8005]], "relaxed_in": "r²SCAN", "starting_structure": "a guess, made by putting other elements into another crystal's structure, and relaxing or resizing it with learned potentials"}, "values": {"formation_energy_with_its_atom_put_in_its_element_eV": 4.21, "the_same_with_no_atom_moved_eV": 4.86, "element_as": "fcc Cu (space group Fm-3m)", "change_of_net_moment_muB": 1.0}, "ground_state": {"method": "r²SCAN", "program": "dft", "energy_above_hull_meV_per_atom": 0, "magnetic_order": "ferromagnetic", "kind_of_order_is_decided_in_this_method": false}, "notes_on_the_results": {"notes": ["Relaxing moves the nearest atoms: 4 O by 0.11 Å outwards on average.", "The crystal's gap in r²SCAN is 1.02 eV, and the vacancy leaves 2.0 holes in the valence band or near it. Electrons or holes crowd the band of so small a cell, and an estimate of that, 0.02 eV, has been taken off the energy.", "Many real oxides, nitrides and halides trap a hole on one or two anions beside a cation's vacancy, and a functional without exact exchange tends to spread it. So such a vacancy's empty levels may lie much deeper in the gap, and nothing here shows that it is a shallow acceptor.", "A learned potential (PET-OMat) gave DFT its first guess, and found no other low minimum by pushing the atoms around this vacancy. Three further starting structures for DFT had a new bond between two of the vacancy's anions. Those gave no clearly lower form.", "The remaining notes are on the crystal's structure and ground state.", "The magnetic order is undecided, since the lowest states are too close to rank with confidence.", "The gap depends on the order: in r²SCAN and on the same k-points, another state, with opposed spins and no net moment, has a gap that is 0.17 eV wider.", "Without a U, the gap in r²SCAN of a compound with moments on an open d shell can be several times too narrow."]}, "run_times": {"this_property": ["The learned potential PET-OMat, relaxations of a supercell with a vacancy (131 atoms, 1 defect position): 2.6 min on 16 vCPUs (AMD EPYC).", "r²SCAN relaxation in a fixed cell, 7 runs (4 k-points, spin-polarised): from 78 s (131 atoms, 4 steps) to 5.4 min (131 atoms, 9 steps) on 16 vCPUs, summing to 22 min.", "r²SCAN single point, 7 runs (spin-polarised): from 19 s (22 atoms, 72 k-points) to 2.7 min (131 atoms, 4 k-points) on 16 vCPUs, summing to 12 min.", "r²SCAN single point (22 atoms, 24 k-points, spin-polarised): 17 s on 4 vCPUs (Intel Xeon).", "Together these used 9.7 vCPU-hours.", "Its runs, timed or not, include those on the perfect crystal, but not any shared ones behind its element's energy."]}}